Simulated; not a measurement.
{"formula": "La3S4", "space_group": "I-43d", "property": "relaxed structure and ground state", "method": {"name": "AM05", "program": "VASP 6.6.1", "in_general": "The crystal is relaxed with density functional theory in VASP, a plane-wave PAW code, using AM05, a GGA functional, with spin. DFT starts from a learned potential's guess (PET-MAD or PET-OMat) where that lies near the starting structure, and from the starting structure too where the guess goes far. A few collinear magnetic orders are tried wherever a moment survives, and the relaxation keeps the starting symmetry unless such an order lowers it. All this is at 0 K, for perfectly ordered crystals, without zero-point energy, spin–orbit coupling, a Hubbard U or long-range dispersion forces. VASP gives the energies, forces and stresses, and our own optimiser moves the atoms and the cell, with the stress corrected for the finite cutoff."}, "structure": {"cell": {"a": 8.621}, "sites": [["La", "12a", 0.375, 0, 0.25], ["S", "16c", 0.0763, 0.0763, 0.0763]], "relaxed_in": "AM05", "starting_structure": "a measured one from the Crystallography Open Database", "before_relaxation": {"space_group": "I-43d", "cell": {"a": 8.73}, "sites": [["La", "12a", 0.375, 0, 0.25], ["S", "16c", 0.075, 0.075, 0.075]]}}, "values": {"volume_Å3_per_atom": 22.88, "density_g_per_cm3": 5.65, "band_gap_eV": 0.0, "magnetic_order": "none"}, "measured": ["Measured at an unlisted temperature: a = 8.730 Å (Bulletin de la Societe Chimique de France, page 30, 1969; COD 1539565). The relaxed volume is 3.7% smaller. In the measured cell, the relaxed fractional coordinates put every atom within 0.02 Å of its measured place."], "notes_on_the_results": {"notes": ["Relaxed La₃S₄: space group I-43d, 14 atoms in the primitive cell, 22.88 Å³ per atom, 5.65 g/cm³", "Neighbours: La has 8 S (4 at 2.92 and 4 at 3.05 Å). S has 6 La (3 at 2.92 and 3 at 3.05 Å).", "Elemental S couldn't be calculated in AM05, so there is no formation energy.", "Magnetism: no moments. No lower state came from starting with parallel spins.", "Band gap (AM05): none, so it is a metal. The density of states at the Fermi level, averaged over about 0.1 eV, is 0.91 per eV per atom."]}, "run_times": {"this_calculation": ["VASP, AM05 single point, 4 runs (14 atoms): from 30 s (5×5×5 k-mesh, light settings) to 2.5 min (5×5×5 k-mesh, spin-polarised, light settings) on 16 vCPUs, summing to 5.3 min.", "The learned potential PET-OMat, finite-difference Hessian to precondition DFT's relaxation (14 atoms): 9 s on 4 vCPUs (Intel Xeon).", "VASP, AM05 relaxation (14 atoms, 4×4×4 k-mesh, 4 steps): 2.4 min on 16 vCPUs (Intel Xeon).", "VASP, AM05 single point with band energies (14 atoms, 6×6×6 k-mesh, bands at 32 k-points): 6.2 min on 16 vCPUs (Intel Xeon).", "Together these used 3.7 vCPU-hours."]}}